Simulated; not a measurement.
{"formula": "PbFe3(P2O7)2", "space_group": "P2_1/c", "property": "electric field gradients and quadrupole couplings", "method": {"name": "r²SCAN+U (U = 2.5 eV on Fe)", "program": "dft", "known_error": "In our tests on 74 crystals, none a known magnet or with a U, 83 quadrupole couplings lay typically 10% from the measured ones, but small ones can be far off, and in four salts with nearly degenerate d orbitals Fe's Mössbauer splittings were mostly 1.6 to 3 times too large."}, "notes": ["The gradients are for atoms at rest. Vzz is the tensor's principal value of largest size. A coupling is the size of eQVzz/h, for the isotope's tabulated quadrupole moment Q (Stone, IAEA, INDC(NDS)-0833, 2021). A site's number counts its element's sites in the structure's order.", "Spin–orbit coupling is left out, which can move the gradients at and beside Pb. In our tests it moved some heavy elements' by next to nothing, and Bi's in Bi₂Se₃ by over half.", "We haven't compared a gradient at Pb with measurement, so the known error doesn't cover it.", "The gradients are those of the magnetic state, whose order, uneven filling of the orbitals or slight distortion can give a site a gradient or an asymmetry that the structure's symmetry forbids. Where it makes a site's atoms differ, the largest is given. An NQR line leaves out the hyperfine field of that order, which would split it.", "The remaining notes are on the crystal's structure and ground state.", "In our tests on oxides, the gap in r²SCAN with a U missed measured ones by 0.5 eV on average, and was about as often too wide as too narrow.", "With spin–orbit coupling a gap in r²SCAN+U is usually too narrow, so it needn't be nearer the real one than the gap without.", "r²SCAN+U can choose the wrong magnetic order, or give one to a crystal that really has none."], "caution": "Some of these results are doubtful; see the notes after them.", "values": {"sites": {"Pb": {"Vzz_1e21_V_per_m2": -8.39, "asymmetry": 0.84}, "Fe1": {"Vzz_1e21_V_per_m2": 18.3, "asymmetry": 0.16}, "Fe2": {"Vzz_1e21_V_per_m2": 17.9, "asymmetry": 0.25}, "P1": {"Vzz_1e21_V_per_m2": 5.87, "asymmetry": 0.44}, "P2": {"Vzz_1e21_V_per_m2": 5.83, "asymmetry": 0.13}, "O1": {"Vzz_1e21_V_per_m2": 8.62, "asymmetry": 0.36, "Vzz_axis": "towards a neighbouring P", "isotope": "17O", "quadrupole_coupling_size_MHz": 5.33, "highest_NQR_line_MHz": 1.56}, "O2": {"Vzz_1e21_V_per_m2": 8.48, "asymmetry": 0.63, "Vzz_axis": "towards a neighbouring P", "isotope": "17O", "quadrupole_coupling_size_MHz": 5.25, "highest_NQR_line_MHz": 1.48}, "O3": {"Vzz_1e21_V_per_m2": 13.5, "asymmetry": 0.44, "Vzz_axis": "at 21° to its shortest bond (to P)", "isotope": "17O", "quadrupole_coupling_size_MHz": 8.38, "highest_NQR_line_MHz": 2.43}, "O4": {"Vzz_1e21_V_per_m2": 8.32, "asymmetry": 0.23, "Vzz_axis": "towards a neighbouring P", "isotope": "17O", "quadrupole_coupling_size_MHz": 5.15, "highest_NQR_line_MHz": 1.53}, "O5": {"Vzz_1e21_V_per_m2": 8.75, "asymmetry": 0.68, "Vzz_axis": "towards a neighbouring P", "isotope": "17O", "quadrupole_coupling_size_MHz": 5.41, "highest_NQR_line_MHz": 1.51}, "O6": {"Vzz_1e21_V_per_m2": 8.41, "asymmetry": 0.75, "Vzz_axis": "towards a neighbouring P", "isotope": "17O", "quadrupole_coupling_size_MHz": 5.21, "highest_NQR_line_MHz": 1.43}, "O7": {"Vzz_1e21_V_per_m2": 9.54, "asymmetry": 0.51, "Vzz_axis": "towards a neighbouring P", "isotope": "17O", "quadrupole_coupling_size_MHz": 5.91, "highest_NQR_line_MHz": 1.69}}}, "structure": {"cell": {"a": 7.586, "b": 7.781, "c": 9.628, "beta": 112.21}, "sites": [["Pb", "2a", 0, 0, 0], ["Fe", "2b", 0.5, 0, 0], ["Fe", "4e", 0.3113, 0.1232, 0.4714], ["P", "4e", 0.1037, 0.0535, 0.7024], ["P", "4e", 0.3885, 0.7043, 0.1939], ["O", "4e", 0.0966, 0.5119, 0.8071], ["O", "4e", 0.1193, 0.1756, 0.5858], ["O", "4e", 0.185, 0.631, 0.1802], ["O", "4e", 0.2261, 0.1126, 0.8632], ["O", "4e", 0.3448, 0.6251, 0.611], ["O", "4e", 0.4714, 0.5777, 0.1146], ["O", "4e", 0.5009, 0.7157, 0.3622]], "relaxed_in": "r²SCAN+U (U = 2.5 eV on Fe)", "starting_structure": "a calculated one from the Materials Project"}, "ground_state": {"method": "r²SCAN+U", "program": "dft", "energy_above_hull_meV_per_atom": 0, "magnetic_order": "antiferromagnetic"}, "notes_on_the_results": {"notes": ["By Löwdin's projections, O3's p orbital along the axis of Vzz holds 1.48 electrons, and the two across it 1.81 each on average; O5's p orbital along the axis of Vzz holds 1.57 electrons, and the two across it 1.78 each on average; O7's p orbital along the axis of Vzz holds 1.58 electrons, and the two across it 1.80 each on average. These counts move charge from anions to cations, so they compare only between sites with like neighbours, and to about 0.03 electron. In our tests such counts followed large changes of a gradient, but not always those of about 10%.", "Where the asymmetry is near 1, Vzz's sign and axis say little.", "The remaining notes are on the crystal's structure and ground state.", "The electrons with a U may settle in several states, and this is the lowest that a search found in this cell.", "The ground state's band edges weren't searched for again with spin–orbit coupling, so its gap with that may be too wide."]}, "run_times": {"this_property": ["r²SCAN+U single point with electric field gradients (44 atoms, 80 k-points, spin-polarised): 77 s on 16 vCPUs (AMD EPYC).", "r²SCAN+U single point (44 atoms, 80 k-points, spin-polarised): 1.7 min on 16 vCPUs (AMD EPYC).", "Together these used 48 vCPU-minutes."]}}